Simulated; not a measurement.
{"formula": "CsSbF6", "space_group": "R-3", "property": "effective masses", "method": {"name": "r²SCAN without spin–orbit coupling or phonons, as the bare bands' conductivity masses, averaged over each edge's carriers at 300 K", "program": "The DFT code and BoltzTraP2 26.3.1", "known_error": "We have no test on bands as narrow as its holes', whose masses depend strongly on the functional, and whose real carriers often hop as small polarons, while in our tests the electrons' masses of 12 semiconductors were 8% off HSE06's."}, "notes": ["A carrier's mass is the harmonic mean over directions.", "The distance to the next band is the least at one k-point, among the states within 0.1 eV of the edge.", "Values are capped at 50 mₑ. A heavier mass is only rough, and the interpolation's noise can make it far too light.", "Coordinates of k are in the reciprocal axes of the conventional cell.", "The remaining notes are on the crystal's structure and ground state.", "The gap of a halide in r²SCAN is typically 25 to 35% too narrow, by our tests."], "structure": {"cell": {"a": 7.867, "c": 8.088}, "sites": [["Cs", "3a", 0, 0, 0], ["Sb", "3b", 0, 0, 0.5], ["F", "18f", 0.051, 0.2156, 0.6376]], "relaxed_in": "r²SCAN", "starting_structure": "a measured one from the Crystallography Open Database"}, "values": {"electron_mass_mₑ": 0.89, "electron_masses_by_direction_mₑ": {"in the ab plane": 0.86, "along c": 0.97}, "electron_density_of_states_mass_mₑ": 0.86, "effective_density_of_conduction_states_at_300_K_per_cm3": 2e+19, "conduction_bottom_at": "Γ", "distance_to_the_next_conduction_band_eV": 4.6, "hole_mass_mₑ": 31, "hole_masses_by_direction_mₑ": {"in the ab plane": 25, "along c": "over 50"}, "hole_density_of_states_mass_mₑ": 38, "effective_density_of_valence_states_at_300_K_per_cm3": 5.8e+21, "valence_top_at": "zone-boundary point k = (0.5, 0, 0.5)", "distance_to_the_next_valence_band_eV": 0.0}, "ground_state": {"method": "r²SCAN", "program": "dft", "energy_above_hull_meV_per_atom": 0, "magnetic_order": "none"}, "notes_on_the_results": {"notes": ["Holes, whose edge lies at the zone-boundary point k = (0.5, 0, 0.5): 25.4 mₑ in the ab plane and 58 along c, with a harmonic mean of 31.2. Their density-of-states mass, with all bands and valleys, is 37.8 mₑ. At the edge's own wavevector, the next band lies 0.07 eV lower. Among the states within 0.1 eV of the edge, that vertical distance falls to zero."]}, "run_times": {"this_property": ["r²SCAN single point with band energies, 2 runs (8 atoms, 81 k-points): 10 s (bands at 101 k-points) and 11 s (bands at 59 k-points) on 4 vCPUs (AMD EPYC).", "r²SCAN single point with band energies, 3 runs (8 atoms, 81 k-points): from 9 s (bands at 320 k-points) to 27 s (bands at 297 k-points) on 16 vCPUs, summing to 46 s.", "BoltzTraP2, band interpolation and Boltzmann transport (8 atoms, 6 bands, 417 irreducible k-points): 5 s on 4 vCPUs (AMD EPYC).", "Together these used 14 vCPU-minutes."]}}